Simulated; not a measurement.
{"formula": "BiSbTe3", "space_group": "R3m", "property": "effective masses", "method": {"name": "r²SCAN+rVV10 without spin–orbit coupling or phonons, as the bare bands' conductivity masses, averaged over each edge's carriers at 300 K", "program": "The DFT code and BoltzTraP2 26.3.1", "known_error": "In our tests on two lead chalcogenides, of whose gaps spin–orbit coupling takes much, masses without it were about four times the measured ones or more."}, "notes": ["A carrier's mass is the harmonic mean over directions.", "The distance to the next band is the least at one k-point, among the states within 0.1 eV of the edge.", "The remaining notes are on the crystal's structure and ground state.", "Without spin–orbit coupling, the gap in r²SCAN+rVV10 of a compound of Pb, Bi or Po can be far wider than the real one, as it is in PbTe and Bi₂Te₃.", "With spin–orbit coupling a gap in r²SCAN+rVV10 is usually too narrow, so it needn't be nearer the real one than the gap without."], "caution": "Some of these results are doubtful; see the notes after them.", "structure": {"cell": {"a": 4.338, "c": 31.257}, "sites": [["Bi", "3a", 0, 0, 0], ["Sb", "3a", 0, 0, 0.2046], ["Te", "3a", 0, 0, 0.3893], ["Te", "3a", 0, 0, 0.6006], ["Te", "3a", 0, 0, 0.8181]], "relaxed_in": "r²SCAN+rVV10", "starting_structure": "a calculated one from the Materials Project"}, "values": {"electron_mass_mₑ": 0.18, "electron_masses_by_direction_mₑ": {"in the ab plane": 0.13, "along c": 0.5}, "electron_density_of_states_mass_mₑ": 0.2, "effective_density_of_conduction_states_at_300_K_per_cm3": 2.3e+18, "conduction_bottom_at": "Γ", "distance_to_the_next_conduction_band_eV": 0.18, "hole_mass_mₑ": 0.2, "hole_masses_by_direction_mₑ": {"in the ab plane": 0.16, "along c": 0.4}, "hole_density_of_states_mass_mₑ": 0.2, "effective_density_of_valence_states_at_300_K_per_cm3": 2.3e+18, "valence_top_at": "Γ", "distance_to_the_next_valence_band_eV": 0.97}, "measured": ["Measured on BiSbTe3 (R-3m): hole mass 0.14 m_e (single crystal, cyclotron mass, field normal to sample surface, p-type metallic sample, Shubnikov-de Haas oscillations).", "Measured on BiSbTe3 (R-3m): hole mass 0.14 m_e (single crystal, cyclotron mass, p-type metallic sample, Shubnikov-de Haas oscillations)."], "ground_state": {"method": "r²SCAN+rVV10", "program": "dft", "energy_above_hull_meV_per_atom": 2, "magnetic_order": "none"}, "notes_on_the_results": {"notes": ["Spin–orbit coupling, which is left out, takes much of HSE06's gap, so the real masses may be far from these, and even several times lighter.", "Spin–orbit coupling may invert these bands, which would make these masses false."]}, "run_times": {"this_property": ["r²SCAN+rVV10 single point with band energies (5 atoms, 144 k-points, bands at 48 k-points): 15 s on 4 vCPUs (AMD EPYC).", "r²SCAN+rVV10 single point with band energies, 5 runs (5 atoms, 144 k-points): from 10 s (bands at 320 k-points) to 27 s (bands at 263 k-points) on 16 vCPUs (AMD EPYC), summing to 88 s.", "BoltzTraP2, band interpolation and Boltzmann transport (5 atoms, 4 bands, 773 irreducible k-points): 30 s on 4 vCPUs (Intel Xeon).", "Together these used 26 vCPU-minutes."]}}